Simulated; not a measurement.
{"formula": "TbPdIn", "space_group": "P-62m", "property": "surface energy and work function", "of": {"face": "(1 1 -2 0)", "terminations": ["2 In, with 3 Pd at 1.00 Å beneath it as cut", "In, with 2 Tb at 0.42 Å beneath it as cut"]}, "method": {"name": "r²SCAN on a slab", "program": "our DFT code", "known_error": "In our r²SCAN tests, work functions were 0.2 eV too low on average and up to 0.7 (37 faces of 16 crystals), and five elements' mean surface energies within 21% of measurement; compounds' are untested."}, "notes": ["The surface stress is rough: in our test on one face of a metal, it went from 0.8 to 1.9 N/m with the mesh and the thickness.", "The cut breaks 19.6 Tb–In (3.19 to 3.35 Å), 9.8 Tb–Pd (3.01 to 3.14 Å) and 7.9 Pd–In (2.90 Å) bonds per nm², for the two new faces together.", "The slab's two sides differ, so its energy and stress are their means, and any pair of numbers is in the order of the terminations.", "The slab is bare and stoichiometric. A learned potential (PET-OMat) chose its cut and starting positions, from which r²SCAN relaxed it, with its middle held. A reconstruction may have been missed, and no other thickness was tried.", "The remaining notes are on the crystal's structure and ground state.", "Tb is calculated as trivalent, with its 4f electrons held in the core, so their moment and levels are left out. Its PAW file is pslibrary's, regenerated with an added f projector that was set by agreement with VASP."], "caution": "The crystal's structure or ground state is in some doubt; see the notes after the results.", "structure": {"cell": {"a": 7.697, "c": 3.818}, "sites": [["Tb", "3f", 0.4085, 0, 0], ["Pd", "1a", 0, 0, 0], ["Pd", "2d", "1/3", "2/3", 0.5], ["In", "3g", 0.7412, 0, 0.5]], "relaxed_in": "r²SCAN", "starting_structure": "a calculated one from the Materials Project", "slab": {"atoms": 27, "thickness_A": 11.5, "surface_cell": {"a": 3.82, "b": 13.33, "gamma": 90.0}}}, "values": {"mean_surface_energy_J_per_m2": 1.29, "work_function_eV": [3.95, 3.37], "mean_tensile_surface_stress_averaged_over_directions_N_per_m": 1.0, "outer_atoms_move_out_from_slab_middle_A": [{"In": -0.04}, {"In": -0.06}]}, "ground_state": {"method": "r²SCAN", "program": "our DFT code", "energy_above_hull_meV_per_atom": 0, "magnetic_order_without_4f_moments": "none"}, "notes_on_the_results": {"notes": ["Another cut of this face gives 1.33 J/m², as the mean of its two sides.", "The remaining notes are on the crystal's structure and ground state.", "Learned potentials relaxed some other structures of this formula and put them higher, and DFT didn't calculate them, so one may still be lower."]}, "run_times": {"this_property": ["The learned potential PET-OMat, first guess at the structure, which DFT may not use (9 atoms): 8 s on 4 vCPUs (AMD EPYC).", "The learned potential PET-OMat, screening and relaxations of candidate slabs, 3 runs (at most 112 atoms): from 63 s (1 face) to 3.9 min (9 faces) on 16 vCPUs, summing to 6.6 min.", "Our DFT code, r²SCAN relaxation in a fixed cell, 5 runs (cell with vacuum, 5 steps): from 33 s (18 atoms, 50 k-points) to 80 s (36 atoms, 30 k-points) on 16 vCPUs (AMD EPYC), summing to 4.7 min.", "Our DFT code, r²SCAN single point, 6 runs: from 48 s (18 atoms, 120 k-points, cell with vacuum) to 85 s (36 atoms, 60 k-points, cell with vacuum) on 16 vCPUs (AMD EPYC), summing to 6.4 min.", "Our DFT code, r²SCAN single point, 3 runs (9 atoms): from 2.3 min (1,176 k-points) to 2.6 min (1,200 k-points) on 4 vCPUs (AMD EPYC), summing to 7.3 min.", "Together these used 5.2 vCPU-hours.", "These runs were for 5 cuts of its faces together."]}}